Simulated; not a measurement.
{"formula": "Zr6IrBi2", "space_group": "P-62m", "property": "Bader charges", "method": {"name": "r²SCAN, with Bader's analysis of the density", "program": "our DFT code", "known_error": "In our tests on over 100 crystals, our DFT code's and VASP's mean charges of an element differed by 0.01 e in the median, and by about 0.3 e at most, in perchlorates, where our DFT code's match a calculation with all the electrons."}, "notes": ["Sites are numbered by element in the order of the structure's list, and are given only where an element's atoms differ by 0.05 e or more.", "A Bader charge is not an oxidation state: in a salt it's usually smaller, and in an alloy it also counts how the atoms share the space.", "Our own script averages the atoms' charges, and gives any maximum of the density on a bond between two like atoms of a non-metal or metalloid to those atoms.", "Electrons between the atoms, as in an electride, count as an atom's unless the density has a maximum there.", "The values leave out spin–orbit coupling."], "structure": {"cell": {"a": 7.981, "c": 3.693}, "sites": [["Zr", "3f", 0.3986, 0, 0], ["Zr", "3g", 0.7549, 0, 0.5], ["Ir", "1a", 0, 0, 0], ["Bi", "2d", "1/3", "2/3", 0.5]], "relaxed_in": "r²SCAN", "starting_structure": "a calculated one from the Open Quantum Materials Database"}, "values": {"mean_charges_e": {"Zr": 1.05, "Ir": -2.84, "Bi": -1.72}, "charges_of_unlike_sites_e": {"Zr1": 0.95, "Zr2": 1.14}, "mean_basin_volumes_Å3": {"Zr": 18.2, "Ir": 29.4, "Bi": 32.4}}, "ground_state": {"method": "r²SCAN", "program": "our DFT code", "energy_above_hull_meV_per_atom": 0, "magnetic_order": "none"}, "run_times": {"this_property": ["Our DFT code, r²SCAN single point with Bader charges (9 atoms, 637 k-points): 45 s on 4 vCPUs (AMD EPYC)."]}}